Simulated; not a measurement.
{"formula": "CrVMo2O6", "space_group": "R3", "property": "altermagnetism and spin splitting", "method": {"name": "r²SCAN+U (U = 1 eV on Cr, 1 eV on V and 2.7 eV on Mo)", "program": "our DFT code", "known_error": "Its classing of a given order agreed with a second analysis for all 137 antiferromagnets in our tests, so it is as sure as the calculated order and structure."}, "notes": ["These values belong to the calculated collinear order, which may well not be the real one, and another order would have others.", "The remaining notes are on the crystal's structure and ground state.", "In r²SCAN+U, our DFT code puts Mo₂O₃, of which our lists have no measured sample, 0.2 eV per Mo below a mixture of Mo and MoO₂, with the metal at its fitted energy. VASP, whose U acts on other orbitals, puts it 0.1 eV above. So the energy of a reaction in which trivalent Mo changes its valence is unsure by a few tenths of an eV per Mo, which can bear on the energy above the hull.", "The gap in r²SCAN+U may be too narrow, but a U on Mo or W can also open a gap in a crystal that is really a metal.", "r²SCAN+U can choose the wrong magnetic order, or give one to a crystal that really has none."], "caution": "The crystal's structure or ground state is in some doubt; see the notes after the results.", "values": {"is_altermagnet": false, "largest_spin_moment_within_a_sphere_μB": 2.43}, "structure": {"cell": {"a": 5.167, "c": 14.234}, "sites": [["Cr", "3a", 0, 0, 0], ["V", "3a", 0, 0, 0.4971], ["Mo", "3a", 0, 0, 0.1941], ["Mo", "3a", 0, 0, 0.6923], ["O", "9b", 0.0112, 0.3705, 0.2615], ["O", "9b", 0.0219, 0.7051, 0.0935]], "relaxed_in": "r²SCAN+U (U = 1 eV on Cr, 1 eV on V and 2.7 eV on Mo)", "starting_structure": "a calculated one from the Alexandria database"}, "ground_state": {"method": "r²SCAN+U", "program": "our DFT code", "energy_above_hull_meV_per_atom": 29, "magnetic_order": "antiferromagnetic", "kind_of_order_is_decided_in_this_method": false}, "notes_on_the_results": {"notes": ["In the calculated order, spins are opposed in all of the Cr–Mo1 pairs at 2.76 Å and in none of the Mo2–V pairs at 2.78 Å. An element's sites are numbered as they come in the structure. The real crystal's pattern can be another.", "It isn't an altermagnet, since a translation takes one spin's atoms to the other's, which makes the two spins' bands the same at every k-point. None of the orders that were searched is one.", "The remaining notes are on the crystal's structure and ground state.", "The magnetic order is undecided, since the lowest states are too close to rank with confidence."]}}